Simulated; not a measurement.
{"reaction": "GaBr3 + NH3 → GaBr2(NH2) + HBr", "what": "Exchange of Br in gallium tribromide with NH3, in the gas", "ligands": {"NH2": "amido"}, "about": "Each species is calculated as one uncharged molecule in vacuum, in its lowest form found, whatever its form in a real solid, liquid or vapour. Molecules are chosen to fill series, and some have never been made.", "series": ["Exchange of Br in MBr3 with NH3, in the gas", "Exchange of X in GaX3 with NH3, in the gas", "Exchange of Br in GaBr3 with a co-reactant, in the gas"], "method": {"program": "The DFT code, in Gaussian basis sets, with all electrons and scalar relativity (X2C).", "structures": "Shapes, conformers and spins were searched with the learned potential OrbMol-v2. The lowest few of each spin were then relaxed in PBE0-D3(BJ), which also gave the harmonic vibrations. That used x2c-TZVPPall on C and H, and the energies' basis on other atoms.", "energies": "Single points on those structures, each with a search for lower electronic states, in x2c-TZVPPall (quadruple zeta from K on) with added diffuse functions, and with no counterpoise correction. Open shells are unrestricted, and so is a singlet where that lowers it. Each species has the spin that is lowest in ωB97M-V, which is the main method. ωB97M(2) is a double hybrid.", "CCSD(T)": "On restricted Hartree–Fock orbitals, in x2c-TZVPPall, plus MP2's change on going to x2c-QZVPPall with added diffuse functions. Hf to Hg instead have cc-pwCVTZ-PP and cc-pwCVQZ-PP, with core potentials. The valence is correlated, with any shells just under it, and the rest is frozen. It isn't extrapolated to a complete basis.", "thermal_terms": "An ideal gas at 1 bar, of rigid rotors with PBE0-D3(BJ)'s unscaled harmonic vibrations. The entropy of modes under about 100 cm⁻¹ is damped by Grimme's formula. Only one conformer counts, so entropies and free energies of floppy molecules are rough. All the methods share these terms, and the spin–orbit shift.", "charges_and_bond_orders": "Intrinsic charges and spin populations come from the DFT code's own form of intrinsic atomic orbitals, and bond orders are Wiberg–Mayer indices in similar orbitals.", "spin_orbit_coupling": "Only degenerate radicals' first-order lowering is counted, from their PBE0 orbitals, or for a free atom from the DFT code's built-in PBE atom."}, "check_against_measurements": "This reaction counts as unchecked, as the check had too few cases like it. On 30 measured exchange enthalpies (nearly all the mean, per ligand, of replacing all of a centre's halides, methyls or hydrides with HF or water), ωB97M-V is off by a mean of 5 kJ/mol (11%), and passes the marks that were set beforehand.", "check_of_the_search": "Of 139 random reactions that were searched again, with 2.5 times the effort and other random starts, 0 of 263 species and 2 of 32 saddles came out over 4 kJ/mol lower. The largest fall in a barrier was 41 kJ/mol (13%). The reaction enthalpies moved by a mean of 0.1 kJ/mol (0.04%). That leaves out 1 whose repeat hadn't ended.", "products_less_reactants": {"enthalpy_at_298_K_kJ_per_mol": {"ωB97M-V": 68.7, "PBE0-D3(BJ)": 74.1, "r²SCAN-D4": 71.6, "ωB97M(2)": 69.8, "CCSD(T)": 66.8}, "agreement": "The 5 values agree on its sign. They span 7 kJ/mol, or 11% of ωB97M-V's.", "its_parts_kJ_per_mol": {"ωB97M-V electronic energy": 79.1, "spin–orbit shift": 0.0, "PBE0-D3(BJ) zero-point energy": -10.4, "heating to 298 K": 0.0}, "PBE0-D3(BJ)_entropy_at_298_K_J_per_mol_K": 11, "ωB97M-V_Gibbs_energy_at_1_bar_kJ_per_mol": {"298 K": 65, "500 K": 62, "700 K": 57}, "D3(BJ)_dispersion's_part_of_PBE0's_value_kJ_per_mol": 1.0}, "barrier": {"path": "One step, in the reactant's spin, in which one molecule of the co-reactant binds to the centre, and passes a hydrogen to the leaving ligand's donor atom. No other mechanism was searched, and one may be faster. Any complex of the two reactants isn't calculated here. Where a Lewis acid meets a base such as NH3 or H2O, the barrier from their complex can be higher by 100 kJ/mol or more.", "search": "It's the lowest found in 16 tries with the learned potential OrbMol-v2, refined in ωB97M-V. It was followed downhill to both sides in ωB97M-V too. ", "check_against_measurements": "This kind of step is unchecked, as the check had no such case. A check on 9 measured activation energies (of β-hydride elimination from alkyls of B, Al and Ga, and of the decay of SiH4, Si2H6 and GeH4) missed its marks, as only 5 gave a saddle in PBE0. With ωB97M-V added for such saddles, 9 of the same cases give one, and ωB97M-V is off by a mean of 10 kJ/mol (6.3%), and most on Si2H6, whose saddle lies under its products. Its changes between like molecules are 83% off, and too few are clear for a verdict.", "notes": ["PBE0-D3(BJ) gave no saddle here that could be followed down to both sides, so for this barrier the structures and vibrations of the saddle and the reactants are ωB97M-V's.", "In enthalpy the saddle lies below the separate products, so parting those takes more than this barrier."], "from_the_separate_reactants_to_the_saddle_without_tunnelling": {"enthalpy_at_298_K_kJ_per_mol": {"ωB97M-V": 50.7, "PBE0-D3(BJ)": 46.7, "r²SCAN-D4": 43.3, "ωB97M(2)": 52.3, "CCSD(T)": 48.6}, "agreement": "The 5 values agree on its sign. They span 9 kJ/mol, or 18% of ωB97M-V's.", "its_parts_kJ_per_mol": {"ωB97M-V electronic energy": 60.4, "spin–orbit shift": 0.0, "ωB97M-V zero-point energy": -5.6, "heating to 298 K": -4.1}, "ωB97M-V_entropy_at_298_K_J_per_mol_K": -138, "ωB97M-V_Gibbs_energy_at_1_bar_kJ_per_mol": {"298 K": 92, "500 K": 121, "700 K": 149}, "D3(BJ)_dispersion's_part_of_PBE0's_value_kJ_per_mol": -9.3}, "saddle_in_ωB97M-V_with_PBE0's_charges_and_orders": {"imaginary_wavenumber_cm⁻¹": 119, "breaking": [{"bond": "N–H", "length_Å": 1.828, "order": 0.14}, {"bond": "Ga–Br", "length_Å": 2.939, "order": 0.23}], "forming": [{"bond": "Br–H", "length_Å": 1.476, "order": 0.79}, {"bond": "Ga–N", "length_Å": 1.853, "order": 0.8}], "moving_hydrogen's_intrinsic_charge_e": 0.21, "centre's_intrinsic_charge_e": 0.72, "atoms_Å": "Ga 0.000 0.000 0.000; Br -0.143 -1.831 -2.295; Br -0.781 1.919 -0.898; Br -1.181 -1.129 1.558; N 1.781 -0.442 -0.259; H 1.119 -1.458 -1.626; H 2.384 0.322 -0.532; H 2.216 -0.955 0.497"}}, "rates": {"method": "Transition-state theory for this one path, with no tunnelling or recrossing, for a free precursor molecule in 100 Pa of the co-reactant. It's capped where the step or its reverse would outrun the collisions of hard spheres 5 Å across. Where the two bind by over about 90 kJ/mol, most of the precursor can be held as their complex, and reacts more slowly than this. It's the forward rate alone, in the high-pressure limit, so a small molecule at a reactor's pressure can be far slower, and a surface far faster. The rates aren't checked against measurements, and an error of 10 kJ/mol changes one 8-fold at 300 °C. The methods share their entropies, whose error can be tenfold too, and isn't in the spread.", "200 °C": {"log10_of_the_rate_per_s": {"ωB97M-V": -2.9, "PBE0-D3(BJ)": -2.5, "r²SCAN-D4": -2.1, "ωB97M(2)": -3.1, "CCSD(T)": -2.7}, "spread_across_methods_in_powers_of_ten": 1.0, "in_ωB97M-V": {"set_by": "the saddle", "ΔH_kJ_per_mol": 52, "log10_of_the_prefactor_of_exp(−ΔH/RT)_per_s": 2.8}}, "300 °C": {"log10_of_the_rate_per_s": {"ωB97M-V": -1.9, "PBE0-D3(BJ)": -1.5, "r²SCAN-D4": -1.2, "ωB97M(2)": -2.0, "CCSD(T)": -1.7}, "spread_across_methods_in_powers_of_ten": 0.8, "in_ωB97M-V": {"set_by": "the saddle", "ΔH_kJ_per_mol": 53, "log10_of_the_prefactor_of_exp(−ΔH/RT)_per_s": 2.9}}, "400 °C": {"log10_of_the_rate_per_s": {"ωB97M-V": -1.2, "PBE0-D3(BJ)": -0.8, "r²SCAN-D4": -0.6, "ωB97M(2)": -1.3, "CCSD(T)": -1.0}, "spread_across_methods_in_powers_of_ten": 0.7, "in_ωB97M-V": {"set_by": "the saddle", "ΔH_kJ_per_mol": 54, "log10_of_the_prefactor_of_exp(−ΔH/RT)_per_s": 3.0}}}, "species": [{"species": "GaBr3", "name": "gallium tribromide", "formula": "Br3Ga", "spin": "singlet", "starts_relaxed": {"by the learned potential": 16, "by DFT, until clearly higher": 3}, "in_PBE0-D3(BJ)": {"bonds_to_the_centre": [{"ligand": "Br", "count": 3, "distances_Å": {"Ga–Br": 2.251}, "bond_order": 1.05, "relaxed_force_constant_N_per_m": 221, "ligand's_intrinsic_charge_e": -0.2}], "angles_degrees": {"Br–Ga–Br": [120]}, "centre's_charge_e": {"intrinsic": 0.61, "Bader": 1.4}, "dipole_moment_D": 0.0, "highest_filled_level_eV": -8.67, "orbital_gap_eV": 6.29, "zero_point_energy_kJ_per_mol": 7.2, "entropy_at_298_K_J_per_mol_K": 355, "strongest_harmonic_infrared_bands_[cm⁻¹,km/mol]": [[111, 4], [349, 129]], "atoms_Å": "Ga 0.000 0.000 0.000; Br 0.598 -1.378 -1.676; Br -0.030 2.226 -0.329; Br -0.569 -0.849 2.005"}}, {"species": "NH3", "name": "ammonia", "formula": "H3N", "smiles": "N", "spin": "singlet"}, {"species": "GaBr2(NH2)", "name": "amidodibromogallium", "formula": "H2Br2GaN", "spin": "singlet", "starts_relaxed": {"by the learned potential": 24, "by DFT, until clearly higher": 3}, "in_PBE0-D3(BJ)": {"bonds_to_the_centre": [{"ligand": "Br", "count": 2, "distances_Å": {"Ga–Br": 2.259}, "bond_order": 1.02, "relaxed_force_constant_N_per_m": 214, "ligand's_intrinsic_charge_e": -0.24}, {"ligand": "NH2", "count": 1, "distances_Å": {"Ga–N": 1.787}, "bond_order": 1.02, "relaxed_force_constant_N_per_m": 323, "ligand's_intrinsic_charge_e": -0.29}], "angles_degrees": {"Br–Ga–Br": [120], "Br–Ga–N": [120]}, "centre's_charge_e": {"intrinsic": 0.77, "Bader": 1.51}, "dipole_moment_D": 2.26, "highest_filled_level_eV": -8.05, "orbital_gap_eV": 6.53, "zero_point_energy_kJ_per_mol": 71.5, "entropy_at_298_K_J_per_mol_K": 360, "strongest_harmonic_infrared_bands_[cm⁻¹,km/mol]": [[207, 114], [338, 56], [737, 70], [775, 60], [3733, 44]], "atoms_Å": "Ga 0.000 0.000 0.000; Br 0.304 -1.996 -1.012; Br 1.595 1.592 -0.165; N -1.527 0.346 0.862; H -1.632 1.160 1.442; H -2.186 -0.381 1.079"}}, {"species": "HBr", "name": "hydrogen bromide", "formula": "HBr", "smiles": "Br", "spin": "singlet"}], "run_times": ["search over shapes, conformers and spins, with the learned potential OrbMol-v2, 4 runs (2 to 6 atoms): 10 to 30 s each on 4 vCPUs (AMD EPYC, Intel Xeon).", "PBE0-D3(BJ) relaxations and vibrations, in the DFT code, 4 runs (2 to 6 atoms): 6 to 323 s each on 4 vCPUs (AMD EPYC).", "single points in four functionals, with PBE0's charges and bond orders, in the DFT code, 7 runs (2 to 8 atoms): 7 to 142 s each on 4 vCPUs (AMD EPYC).", "CCSD(T) in a triple-zeta basis, and MP2 in a quadruple-zeta one, in the DFT code, 3 runs (4 to 8 atoms): 26 to 117 s each on 16 vCPUs (AMD EPYC, Intel Xeon).", "CCSD(T) in a triple-zeta basis, and MP2 in a quadruple-zeta one, in the DFT code, 3 runs (2 to 4 atoms): 3 to 4 s each on 4 vCPUs (AMD EPYC).", "CCSD(T) in a triple-zeta basis, and MP2 in a quadruple-zeta one, in the DFT code (6 atoms): 39 s on 8 vCPUs (AMD EPYC).", "search for the saddle point, with the learned potential OrbMol-v2 (8 atoms): 91 s on 4 vCPUs (AMD EPYC).", "PBE0-D3(BJ) saddle search and vibrations, in the DFT code (8 atoms): 532 s on 4 vCPUs (AMD EPYC).", "ωB97M-V saddle search, relaxations and vibrations, in the DFT code (8 atoms): 957 s on 8 vCPUs (AMD EPYC)."]}